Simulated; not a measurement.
{"formula": "Sr2InGaO5", "space_group": "Cmc2_1", "property": "second-order optical susceptibility", "method": {"name": "r²SCAN perturbation theory to third order, for the electrons at low frequency with the ions held", "program": "The DFT code, with our own scripts for the figures over directions", "known_error": "In our tests on 17 crystals with gaps over 1.5 eV in r²SCAN, a main entry was typically 15% from the one measured with infrared light and at worst 3 times it, in NaNO₂, and small entries were far rougher."}, "notes": ["The response has local fields but no excitons, and keeps r²SCAN's own gap, which is about 3.0 eV on its k-mesh, though a mesh can miss the band edges.", "d is half of χ⁽²⁾, in Voigt's notation with x, y and z along a, b and c. Symmetry, and Kleinman's at low frequency, gives the entries that aren't listed, and all change sign in the inverted crystal.", "A powder's d is Kurtz and Perry's root mean square over orientations, which ignores phase matching. The largest d is a size, without its sign.", "Miller's ratio is the powder's d over the cube of the mean linear susceptibility.", "The remaining notes are on the crystal's structure and ground state.", "The gap in r²SCAN is typically 20 to 30% too narrow, by our tests."], "values": {"powder_d_pm_per_V": 0.59, "largest_d_with_pump_and_harmonic_polarised_alike_pm_per_V": 0.82, "light_polarised_for_that_d": "at θ = 57° from z and φ = 90° from x", "d_pm_per_V": {"d32": -0.75, "d31": -0.48, "d33": 0.31}, "refractive_indices_for_light_polarised": {"along a": 1.996, "along b": 1.965, "along c": 1.918}, "miller_ratio_pm_per_V": 0.026}, "structure": {"cell": {"a": 3.286, "b": 14.198, "c": 10.529}, "sites": [["Sr", "4a", 0, 0.1184, 0], ["Sr", "4a", 0, 0.1324, 0.4251], ["In", "4a", 0, 0.2177, 0.7047], ["Ga", "4a", 0, 0.4948, 0.2376], ["O", "4a", 0, 0.0539, 0.6758], ["O", "4a", 0, 0.2868, 0.0685], ["O", "4a", 0, 0.2955, 0.3385], ["O", "4a", 0, 0.3764, 0.6962], ["O", "4a", 0, 0.5002, 0.9121]], "relaxed_in": "r²SCAN", "starting_structure": "a calculated one from the Alexandria database"}, "ground_state": {"method": "r²SCAN", "program": "dft", "energy_above_hull_meV_per_atom": 21, "magnetic_order": "none"}, "run_times": {"this_property": ["r²SCAN DFPT Raman tensors and χ⁽²⁾ with their ground state (18 atoms, 50 k-points, 192-point k-mesh for the density and further k-points of its own for the field's response): 78 s on 16 vCPUs (AMD EPYC)."]}}